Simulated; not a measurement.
{"formula": "Ta3Pd7Au2", "space_group": "I4/mmm", "property": "Mössbauer parameters", "of": {"nucleus": "197Au"}, "method": {"name": "r²SCAN", "program": "dft", "known_error": "Those of linear gold(I) were 11 to 38% too small, and those of square-planar gold(III) up to 1.9 mm/s off, most of all where the measured one is near zero."}, "notes": ["Spin–orbit coupling is left out, which can move the gradients at and beside Ta and Au. In our tests it moved some heavy elements' by next to nothing, and Bi's in Bi₂Se₃ by over half.", "The line was fitted to shifts from −1.47 to +2.45 mm/s, so one outside that range may be further off."], "structure": {"cell": {"a": 3.938, "c": 24.121}, "sites": [["Ta", "2a", 0, 0, 0], ["Ta", "4e", 0, 0, 0.3344], ["Pd", "2b", 0, 0, 0.5], ["Pd", "4d", 0, 0.5, 0.25], ["Pd", "8g", 0, 0.5, 0.082], ["Au", "4e", 0, 0, 0.1662]], "relaxed_in": "r²SCAN", "starting_structure": "a calculated one, made by putting other elements into a structure from the Materials Project or the Crystallography Open Database and relaxing it with the learned potential PET-OMat"}, "values": {"sites": {"Au": {"isomer_shift_mm_per_s": null, "quadrupole_splitting_mm_per_s": -0.55, "Vzz_1e21_V_per_m2": -5.2, "asymmetry": 0, "Vzz_axis": "along c"}}}, "ground_state": {"method": "r²SCAN", "program": "dft", "energy_above_hull_meV_per_atom": 22, "magnetic_order": "none"}, "notes_on_the_results": {"notes": ["The parameters are for atoms at rest. Velocities are for the γ ray of 77.3 keV. The splitting has the sign of eQVzz, for the ground level's tabulated quadrupole moment Q of +547 mb (Stone, IAEA, INDC(NDS)-0833, 2021).", "At Au the isomer shift comes out as +3.79 mm/s.", "By Löwdin's projections in the DFT code, Au's d orbitals hold 9.53 electrons, and dxy + dx²−y² − (dxz + dyz)/2 − dz² is −0.09, with z along the axis of Vzz. These counts move charge from anions to cations, so they compare only between sites with like neighbours, and to about 0.03 electron. A positive imbalance makes Vzz more positive, but uneven p orbitals, which aren't counted, often outweigh it.", "The isomer shift is against a source in Pt, from the density at the nucleus by a straight line that is fitted to the measured shifts of 12 sites. It misses those by nearly a fifth of their range, so the shift isn't given as a value."]}, "run_times": {"this_property": ["r²SCAN single point with electric field gradients (12 atoms, 1,024 k-points): 60 s on 4 vCPUs (Intel Xeon).", "r²SCAN single point with electric field gradients on a coarser k-mesh as a check (12 atoms, 484 k-points): 2.1 min on 4 vCPUs (Intel Xeon).", "r²SCAN single point (12 atoms, 484 k-points): 42 s on 4 vCPUs (AMD EPYC).", "Together these used 15 vCPU-minutes."]}}